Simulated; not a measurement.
{"formula": "Cs2PtCl6", "space_group": "Fm-3m", "property": "electric field gradients and quadrupole couplings", "method": {"name": "r²SCAN+rVV10", "program": "dft", "known_error": "In our tests on 74 crystals, 83 quadrupole couplings of various elements lay typically 10% from the measured ones, and within 25% four times in five, though small ones can be far off."}, "notes": ["The gradients are for atoms at rest. Vzz is the tensor's principal value of largest size. A coupling is the size of eQVzz/h, for the isotope's tabulated quadrupole moment Q (Stone, IAEA, INDC(NDS)-0833, 2021).", "Spin–orbit coupling is left out, which can move the gradients at and beside Pt. In our tests it moved some heavy elements' by next to nothing, and Bi's in Bi₂Se₃ by over half.", "The remaining notes are on the crystal's structure and ground state.", "In our tests on compounds of Rh, Ir, Pd, Pt or Au with oxygen or a halogen, the gap in r²SCAN+rVV10 was typically 30 to 50% narrower than HSE06's, which may itself be too wide.", "With spin–orbit coupling a gap in r²SCAN+rVV10 is usually too narrow, so it needn't be nearer the real one than the gap without."], "values": {"sites": {"Cs": {"Vzz_1e21_V_per_m2": 0.0}, "Pt": {"Vzz_1e21_V_per_m2": 0.0}, "Cl": {"Vzz_1e21_V_per_m2": 27.3, "asymmetry": 0.0, "Vzz_axis": "along ⟨100⟩ (towards a neighbouring Pt)", "isotope": "35Cl", "quadrupole_coupling_size_MHz": 53.9, "highest_NQR_line_MHz": 26.9}}}, "structure": {"cell": {"a": 10.134}, "sites": [["Cs", "8c", 0.25, 0.25, 0.25], ["Pt", "4a", 0, 0, 0], ["Cl", "24e", 0.2307, 0, 0]], "relaxed_in": "r²SCAN+rVV10", "starting_structure": "a measured one from the Crystallography Open Database"}, "ground_state": {"method": "r²SCAN+rVV10", "program": "dft", "energy_above_hull_meV_per_atom": 0, "magnetic_order": "none"}, "notes_on_the_results": {"notes": ["Among the atoms of Cl, Vzz lies along 3 different directions.", "By Löwdin's projections, Cl's p orbital along the axis of Vzz holds 1.51 electrons, and the two across it 1.90 each on average. These counts move charge from anions to cations, so they compare only between sites with like neighbours, and to about 0.03 electron. In our tests such counts followed large changes of a gradient, but not always those of about 10%."]}, "run_times": {"this_property": ["r²SCAN+rVV10 single point with electric field gradients (9 atoms, 6×6×6 k-mesh): 9 s on 4 vCPUs (AMD EPYC).", "r²SCAN+rVV10 single point (9 atoms, 6×6×6 k-mesh): 7 s on 4 vCPUs (AMD EPYC).", "Together these used 64 vCPU-seconds."]}}